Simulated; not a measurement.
{"formula": "Sc5Sn3Si", "space_group": "P6_3/mcm", "property": "surface energy and work function", "of": {"face": "(1 0 -1 1)", "terminations": ["Sc2Si, with Sn at 0.68 Å beneath it as cut", "Sn, with Sc at 0.11 Å beneath it as cut"]}, "method": {"name": "r²SCAN on a slab", "program": "dft", "known_error": "In our r²SCAN tests on four faces of Fe and Ni, work functions were 0.25 to 1.0 eV too low, and Fe's mean surface energy matched measurement; other magnets' are untested."}, "notes": ["The slab was started in the crystal's magnetic order, and no other was tried at the face.", "The surface stress is rough: in our test on one face of a metal, it went from 0.8 to 1.9 N/m with the mesh and the thickness.", "The slab's two sides differ, so its energy and stress are their means, and any pair of numbers is in the order of the terminations.", "The slab is bare and stoichiometric. A learned potential (PET-OMat) chose its cut and starting positions, from which r²SCAN relaxed it, with its middle held. A reconstruction may have been missed, and no other thickness was tried.", "The values leave out spin–orbit coupling."], "caution": "The crystal's structure or ground state is in some doubt; see the notes after the results.", "values": {"mean_surface_energy_J_per_m2": 1.26, "work_function_eV": [3.44, 3.68], "mean_tensile_surface_stress_averaged_over_directions_N_per_m": 0.8, "outer_atoms_move_out_from_slab_middle_A": [{"Sc": {"least": -0.28, "greatest": -0.15}, "Si": -0.06}, {"Sn": -0.3}]}, "structure": {"cell": {"a": 8.688, "c": 6.027}, "sites": [["Sc", "4d", "1/3", "2/3", 0], ["Sc", "6g", 0.2516, 0, 0.25], ["Sn", "6g", 0.6063, 0, 0.25], ["Si", "2b", 0, 0, 0]], "relaxed_in": "r²SCAN", "starting_structure": "a guess, made by putting other elements into another crystal's structure, and relaxing or resizing it with learned potentials", "slab": {"atoms": 108, "thickness_A": 14.1, "surface_cell": {"a": 10.57, "b": 16.21, "gamma": 77.8}}}, "ground_state": {"method": "r²SCAN", "program": "dft", "energy_above_hull_meV_per_atom": 0, "magnetic_order": "antiferromagnetic"}, "notes_on_the_results": {"notes": ["The cut breaks 20.3 Sc–Sn (3.00 to 3.26 Å), 11.9 Sc–Sc (3.01 to 3.64 Å) and 3.6 Sc–Si (2.66 Å) bonds per nm², besides 3.6 Sn–Sn (3.53 Å) contacts, for the two new faces together.", "Another cut of this face gives 1.25 J/m².", "The remaining notes are on the crystal's structure and ground state.", "DFT often gives a metal weak moments that the real one lacks, so this one's may not be real."]}, "run_times": {"this_property": ["The learned potential PET-OMat, first guess at the structure, which DFT may not use (36 atoms): 11 s on 4 vCPUs (AMD EPYC).", "The learned potential PET-OMat, screening and relaxations of candidate slabs, 6 runs: from 8 s (at most 96 atoms) to 2.4 min (at most 96 atoms, 5 faces) on 16 vCPUs, summing to 8.0 min.", "r²SCAN relaxation in a fixed cell, 3 runs (spin-polarised, cell with vacuum): from 3.2 min (36 atoms, 30 k-points, 4 steps) to 10 min (72 atoms, 15 k-points, 5 steps) on 16 vCPUs, summing to 20 min.", "r²SCAN relaxation in a fixed cell, 2 runs (108 atoms, 12 k-points, spin-polarised, cell with vacuum): 13 min (7 steps) and 30 min (6 steps) on 32 vCPUs (Intel Xeon).", "r²SCAN single point, 6 runs (spin-polarised): from 86 s (36 atoms, 315 k-points) to 15 min (72 atoms, 28 k-points, cell with vacuum) on 16 vCPUs, summing to 36 min.", "r²SCAN single point, 2 runs (108 atoms, 24 k-points, spin-polarised, cell with vacuum): 19 min each on 32 vCPUs (Intel Xeon).", "Together these used 60 vCPU-hours.", "These runs were for 5 cuts of its faces together."]}}